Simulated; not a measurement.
{"formula": "AgCl", "space_group": "Fm-3m", "property": "the electronic permittivity and Born charges in a chosen functional, on the same structure", "method": {"name": "the electrons' response, starting from the crystal as relaxed in r²SCAN", "program": "our DFT code", "settings": {"functional": "r2scan"}, "run_in": "r²SCAN", "as_run": ["Our DFT code calculated the response to a field by perturbation theory in r²SCAN, on the structure from r²SCAN."], "by_quantity": ["birefringence: r²SCAN, on the structure from r²SCAN, of the electrons alone, at long wavelengths; in size", "electronic permittivity: r²SCAN, on the structure from r²SCAN", "refractive index: r²SCAN, on the structure from r²SCAN, of the electrons alone, at long wavelengths"], "in_general": "Perturbation theory in the chosen functional, with no U, gives the electrons' response to a uniform field, with local fields and exchange and correlation. The structure and magnetic order stay the ground state's, so a difference between functionals is the electrons' alone. Against about 20 crystals' measurements, the mean permittivity in PBEsol was typically 10% high, in r²SCAN 4% high and in HSE06 2% off, more at narrow gaps. Our DFT code, or in a repeat VASP, gives the permittivity and the Born charges, and our own scripts impose the crystal's symmetry and the charges' sum rule, and take square roots for the indices."}, "notes": ["Our DFT code calculated the response to a field by perturbation theory in r²SCAN, on the structure from r²SCAN."], "structure": {"cell": {"a": 5.545}, "sites": [["Ag", "4a", 0, 0, 0], ["Cl", "4b", 0.5, 0.5, 0.5]], "relaxed_in": "r²SCAN", "starting_structure": "a measured one from the Crystallography Open Database"}, "values": {"electronic_permittivity_in_r²SCAN": 4.52, "refractive_index_in_r²SCAN": 2.127, "birefringence_in_r²SCAN": 0}, "notes_on_the_results": {"notes": ["Electronic permittivity ε∞, with the ions held: 4.52. Well below the gap and above the vibrations, the mean gives a refractive index of 2.127.", "Born charges in e, as means over directions: Ag +1.41, Cl −1.41."]}, "run_times": {"this_calculation": ["Our DFT code, r²SCAN single point (2 atoms, 6×6×6 k-mesh): 4 s on 4 vCPUs (Intel Xeon).", "Our DFT code, r²SCAN DFPT permittivity and Born charges with their ground state (2 atoms, 6×6×6 k-mesh, 6×6×6 k-mesh for the field's response in a reduced basis): 11 s on 4 vCPUs (AMD EPYC 9R45).", "Together these used 60 vCPU-seconds."]}}